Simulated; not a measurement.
{"formula": "SrPdPtBi2", "space_group": "P2_1/m", "property": "surface energy and work function", "of": {"face": "(0 1 0)", "termination": "SrPdPtBi2, with SrPdPtBi2 at 2.37 Å beneath it as cut"}, "method": {"name": "r²SCAN+rVV10 on a slab", "program": "dft", "known_error": "In our r²SCAN tests, work functions were 0.2 eV too low on average and up to 0.7 (37 faces of 16 crystals), and five elements' mean surface energies within 21% of measurement; compounds' are untested."}, "notes": ["The surface stress is rough: in our test on one face of a metal, it went from 0.8 to 1.9 N/m with the mesh and the thickness.", "The cut breaks 11.3 Sr–Bi (3.58 to 3.81 Å), 7.6 Sr–Pd (3.68 to 3.77 Å), 3.8 Pd–Bi (2.76 Å), 3.8 Pt–Bi (2.79 Å), 3.8 Sr–Pt (3.46 Å) and 1.9 Pt–Pt (2.93 Å) bonds per nm², for the two new faces together.", "The slab is bare and stoichiometric. A learned potential (PET-OMat) chose its cut and starting positions, from which r²SCAN+rVV10 relaxed it. A reconstruction may have been missed, and no other thickness was tried.", "The values leave out spin–orbit coupling."], "caution": "The crystal's structure or ground state is in some doubt; see the notes after the results.", "structure": {"cell": {"a": 5.03, "b": 4.746, "c": 10.549, "beta": 93.39}, "sites": [["Sr", "2e", 0.2345, 0.25, 0.2398], ["Pd", "2e", 0.2623, 0.25, 0.6284], ["Pt", "2e", 0.8287, 0.25, 0.9982], ["Bi", "2e", 0.3138, 0.25, 0.885], ["Bi", "2e", 0.751, 0.25, 0.5059]], "relaxed_in": "r²SCAN+rVV10", "starting_structure": "a calculated one, made by putting other elements into a structure from the Materials Project or the Crystallography Open Database and relaxing it with the learned potential PET-OMat", "slab": {"atoms": 30, "thickness_A": 14.2, "surface_cell": {"a": 5.03, "b": 10.55, "gamma": 93.4}}}, "values": {"surface_energy_J_per_m2": 0.81, "work_function_eV": 3.94, "tensile_surface_stress_averaged_over_directions_N_per_m": 2.3, "outer_atoms_move_out_from_slab_middle_A": {"Sr": -0.2, "Pd": -0.11, "Pt": -0.42, "Bi": {"least": 0.21, "greatest": 0.36}}}, "ground_state": {"method": "r²SCAN+rVV10", "program": "dft", "energy_above_hull_meV_per_atom": 22, "magnetic_order": "none"}, "notes_on_the_results": {"notes": ["The remaining notes are on the crystal's structure and ground state.", "Another structure of this formula, one from OQMD in space group P2_1/m too but with its atoms arranged differently, lies 14 meV per atom below the crystal."]}, "run_times": {"this_property": ["The learned potential PET-OMat, first guess at the structure, which DFT may not use (10 atoms): 9 s on 4 vCPUs (Intel Xeon).", "The learned potential PET-OMat, screening and relaxations of candidate slabs, 3 runs (at most 112 atoms): from 49 s (1 face) to 5.8 min (15 faces) on 16 vCPUs (AMD EPYC), summing to 7.5 min.", "r²SCAN+rVV10 relaxation in a fixed cell, 4 runs (cell with vacuum): from 60 s (20 atoms, 64 k-points, 6 steps) to 2.0 min (40 atoms, 32 k-points, 6 steps) on 16 vCPUs (AMD EPYC), summing to 5.5 min.", "r²SCAN+rVV10 single point, 8 runs: from 24 s (10 atoms, 924 k-points) to 2.0 min (40 atoms, 66 k-points, cell with vacuum) on 16 vCPUs, summing to 7.1 min.", "Together these used 5.3 vCPU-hours.", "These runs were for 4 cuts of its faces together."]}}